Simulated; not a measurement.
{"formula": "LiCa2FeN2", "space_group": "P4_2/mnm", "property": "effective masses", "method": {"name": "r²SCAN without spin–orbit coupling or phonons, as the bare bands' conductivity masses, averaged over each edge's carriers at 300 K", "program": "The DFT code and BoltzTraP2 26.3.1", "known_error": "We have no test on magnets or on bands as narrow as its holes', whose masses depend strongly on the functional, and whose real carriers often hop as small polarons."}, "notes": ["A carrier's mass is the harmonic mean over directions.", "The distance to the next band is the least at one k-point, among the states within 0.1 eV of the edge.", "The moments are held in their order, which a real crystal may have lost at 300 K. Another order, even of nearly the same energy, can halve or double a heavy mass.", "Values are capped at 50 mₑ. A heavier mass is only rough, and the interpolation's noise can make it far too light.", "The remaining notes are on the crystal's structure and ground state.", "r²SCAN can choose the wrong magnetic order, or give one to a crystal that really has none.", "r²SCAN puts the magnetic metals Cr, Fe and Co too low in energy beside many of their compounds, so this crystal's energy above the hull may be too high."], "caution": "Some of these results are doubtful; see the notes after them.", "structure": {"cell": {"a": 5.314, "c": 6.671}, "sites": [["Li", "2a", 0, 0, 0], ["Ca", "4d", 0, 0.5, 0.25], ["Fe", "2b", 0, 0, 0.5], ["N", "4f", 0.258, 0.258, 0]], "relaxed_in": "r²SCAN", "starting_structure": "a calculated one from the Materials Project"}, "values": {"electron_mass_mₑ": 1.1, "electron_masses_by_direction_mₑ": {"in the ab plane": 0.72, "along c": "over 50"}, "electron_density_of_states_mass_mₑ": 3.0, "effective_density_of_conduction_states_at_300_K_per_cm3": 1.3e+20, "distance_to_the_next_conduction_band_of_its_spin_eV": 0.0, "hole_mass_mₑ": 8.2, "hole_masses_by_direction_mₑ": {"in the ab plane": 7.5, "along c": 10}, "hole_density_of_states_mass_mₑ": 16, "effective_density_of_valence_states_at_300_K_per_cm3": 1.7e+21, "distance_to_the_next_valence_band_of_its_spin_eV": 0.0}, "ground_state": {"method": "r²SCAN", "program": "dft", "energy_above_hull_meV_per_atom": 1, "magnetic_order": "antiferromagnetic"}, "notes_on_the_results": {"notes": ["Electrons: 0.72 mₑ in the ab plane and 150 along c, with a harmonic mean of 1.08. Their density-of-states mass, with all bands and valleys, is 2.95 mₑ. Two bands of one spin meet at the edge, to within 5 meV.", "The magnetic cell is twice as large as the crystal's primitive cell. That folds the bands, so the next band can be the same one, brought from another wavevector.", "A check of the slopes at some points suggests that the interpolation makes the holes about 7% too light.", "The remaining notes are on the crystal's structure and ground state.", "Without a U, the gap in r²SCAN of a compound with moments on an open d shell can be several times too narrow."]}, "run_times": {"this_property": ["r²SCAN single point with band energies, 7 runs (24 atoms, 100 k-points, spin-polarised): from 14 s (bands at 24 k-points) to 5.0 min (bands at 320 k-points) on 16 vCPUs, summing to 16 min.", "BoltzTraP2, band interpolation and Boltzmann transport (24 atoms, 24 bands, 504 irreducible k-points): 15 s on 4 vCPUs (AMD EPYC).", "Together these used 4.4 vCPU-hours."]}}